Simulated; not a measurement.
{"formula": "Cu2NiGaS4", "space_group": "I-42m", "property": "Bader charges", "method": {"name": "r²SCAN, with Bader's analysis of the density", "program": "our DFT code", "known_error": "In our tests on over 100 crystals, our DFT code's and VASP's mean charges of an element differed by 0.01 e in the median, and by about 0.3 e at most, in perchlorates, where our DFT code's match a calculation with all the electrons."}, "notes": ["A Bader charge is not an oxidation state: in a salt it's usually smaller, and in an alloy it also counts how the atoms share the space.", "Our own script averages the atoms' charges, and gives any maximum of the density on a bond between two like atoms of a non-metal or metalloid to those atoms.", "Electrons between the atoms, as in an electride, count as an atom's unless the density has a maximum there.", "The remaining notes are on the crystal's structure and ground state.", "Without a U, r²SCAN can turn an insulating sulfide or selenide with moments into a metal, as r²SCAN did GaV₄S₈ in our tests, though most such metals had no gap in HSE06 either.", "r²SCAN can give a metal moments that are too large, or that the real one lacks, and can choose the wrong order."], "caution": "The crystal's structure or ground state is in some doubt; see the notes after the results.", "structure": {"cell": {"a": 5.228, "c": 10.457}, "sites": [["Cu", "4d", 0, 0.5, 0.25], ["Ni", "2a", 0, 0, 0], ["Ga", "2b", 0, 0, 0.5], ["S", "8i", 0.245, 0.245, 0.1246]], "relaxed_in": "r²SCAN", "starting_structure": "a calculated one from the Alexandria database"}, "values": {"mean_charges_e": {"Cu": 0.61, "Ni": 0.76, "Ga": 1.28, "S": -0.81}, "mean_basin_volumes_Å3": {"Cu": 13.1, "Ni": 12.5, "Ga": 12.4, "S": 23.0}}, "ground_state": {"method": "r²SCAN", "program": "our DFT code", "energy_above_hull_meV_per_atom": 27, "magnetic_order": "antiferromagnetic"}, "notes_on_the_results": {"notes": ["The remaining notes are on the crystal's structure and ground state.", "In its magnetic order, a distortion shifts atoms by up to 0.09 Å, which is averaged out in the structure that is given."]}, "run_times": {"this_property": ["Our DFT code, r²SCAN single point with Bader charges (32 atoms, 256 k-points, spin-polarised): 6.2 min on 16 vCPUs (AMD EPYC)."]}}